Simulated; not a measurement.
{"formula": "UAu2Al", "space_group": "Pnma", "property": "surface energy and work function", "of": {"face": "(0 0 1)", "termination": "2 Au, with UAl at 0.17 Å beneath it as cut"}, "method": {"name": "r²SCAN on a slab", "program": "dft", "known_error": "In our r²SCAN tests on four faces of Fe and Ni, work functions were 0.25 to 1.0 eV too low, and Fe's mean surface energy matched measurement; other magnets' are untested."}, "notes": ["The slab was started in the crystal's magnetic order, and no other was tried at the face.", "Its f electrons can settle in other orbitals than the crystal's, which isn't checked directly. In our tests that moved a metal's surface energy by about 0.1 J/m², and made an oxide's far too high.", "The surface stress is rough: in our test on one face of a metal, it went from 0.8 to 1.9 N/m with the mesh and the thickness.", "The moments are sizes, for each element's outermost atoms, however deep those lie. Each is within a sphere whose radius is about 0.4 of its atom's shortest bond, so a change in that bond at the face changes the value by that alone.", "The cut breaks 13.6 U–Au (3.16 to 3.45 Å), 10.2 U–Al (3.15 to 3.31 Å), 6.8 Au–Al (2.65 Å) and 6.8 Au–Au (3.16 Å) bonds per nm², for the two new faces together.", "The slab is bare and stoichiometric. A learned potential (PET-OMat) chose its cut and starting positions, from which r²SCAN relaxed it. A reconstruction may have been missed, and no other thickness was tried.", "The values leave out spin–orbit coupling.", "The remaining notes are on the crystal's structure and ground state.", "A partly filled 5f shell has several states in r²SCAN, and a calculation can end in one that is up to 0.1 eV per atom above the lowest, with another gap and another ranking of the magnetic orders. In our tests, r²SCAN's volumes for metals with moments on uranium ran from 4% too small to 7% too large.", "DFT can miss strong correlation in the 5f bands of uranium, so the real states at the Fermi level may be quite different.", "r²SCAN can give a metal moments that are too large, or that the real one lacks, and can choose the wrong order."], "caution": "Some of these results are doubtful; see the notes after them.", "structure": {"cell": {"a": 8.456, "b": 6.94, "c": 5.632}, "sites": [["U", "4c", 0.0589, 0.25, 0.1559], ["Au", "8d", 0.1732, 0.0449, 0.6257], ["Al", "4c", 0.3901, 0.25, 0.8428]], "relaxed_in": "r²SCAN", "starting_structure": "a calculated one from the Materials Project", "slab": {"atoms": 32, "thickness_A": 11.3, "surface_cell": {"a": 6.94, "b": 8.46, "gamma": 90.0}}}, "values": {"surface_energy_J_per_m2": 1.23, "work_function_eV": 3.69, "tensile_surface_stress_averaged_over_directions_N_per_m": 0.5, "outer_atoms_move_out_from_slab_middle_A": {"Au": -0.22}, "moment_within_spheres_of_topmost_atoms_μB": {"U": 2.71}, "their_moment_within_spheres_in_the_crystal_μB": {"U": 2.56}}, "ground_state": {"method": "r²SCAN", "program": "dft", "energy_above_hull_meV_per_atom": 44, "magnetic_order": "antiferromagnetic"}, "notes_on_the_results": {"notes": ["Those differ slightly, which adds to the error of any difference between the runs, and can by itself fail a check.", "The remaining notes are on the crystal's structure and ground state.", "The ground state's moments on uranium are the spins alone, without the orbital moments that spin–orbit coupling brings. The real moments on uranium, and their order, may be quite different, and in many such metals they vanish."]}, "run_times": {"this_property": ["The learned potential PET-OMat, first guess at the structure, which DFT may not use (16 atoms): 11 s on 4 vCPUs (Intel Xeon).", "The learned potential PET-OMat, screening and relaxations of candidate slabs, 3 runs (at most 96 atoms): from 44 s (1 face) to 3.1 min (12 faces) on 16 vCPUs, summing to 5.0 min.", "r²SCAN relaxation in a fixed cell, with its SCF unconverged (32 atoms, 30 k-points, spin-polarised, cell with vacuum, 3 steps): 22 min on 16 vCPUs (Intel Xeon).", "r²SCAN relaxation in a fixed cell (32 atoms, 30 k-points, spin-polarised, cell with vacuum, 6 steps): 37 min on 32 vCPUs (AMD EPYC).", "r²SCAN relaxation in a fixed cell (32 atoms, 42 k-points, spin-polarised, cell with vacuum, 5 steps): 32 min on 16 vCPUs (Intel Xeon).", "r²SCAN single point, with its SCF unconverged, 2 runs (32 atoms, spin-polarised, cell with vacuum): 14 min (56 k-points) and 27 min (80 k-points) on 16 vCPUs (AMD EPYC).", "r²SCAN single point, 2 runs (32 atoms, spin-polarised, cell with vacuum): 33 min (56 k-points) and 59 min (80 k-points) on 32 vCPUs (Intel Xeon).", "r²SCAN single point, 6 runs (spin-polarised): from 81 s (16 atoms, 640 k-points) to 11 min (32 atoms, 70 k-points, cell with vacuum) on 16 vCPUs, summing to 25 min.", "r²SCAN relaxation in a fixed cell, 3 runs (32 atoms, spin-polarised, cell with vacuum): from 3.0 min (42 k-points, 5 steps) to 27 min (35 k-points, 15 steps) on 16 vCPUs, summing to 38 min.", "Together these used 112 vCPU-hours.", "These runs were for 5 cuts of its faces together."]}}